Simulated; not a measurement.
{"formula": "La2Co2In", "space_group": "Immm", "property": "magnetic ordering temperature, exchange couplings and magnons", "method": {"name": "r²SCAN linear response, with a classical Monte Carlo", "program": "The DFT code and UppASD 6.0.2"}, "notes": ["The spins are turned slightly, with all the electrons free to relax, and the energy is mapped on E = −Σ J e·e over pairs of unit vectors, so a positive J favours parallel spins.", "The Curie–Weiss temperature is much rougher than an ordering temperature, and can have the wrong sign where couplings compete.", "A coupling's neighbours are the number of such pairs that an atom of its first site has, on average.", "The remaining notes are on the crystal's structure and ground state.", "r²SCAN puts the magnetic metals Cr, Fe and Co too low in energy beside many of their compounds, so one that has been made can seem unstable, most of all where that element is among its competing phases.", "r²SCAN can give a metal moments that are too large, or that the real one lacks, and can choose the wrong order."], "caution": "Some of these results are doubtful; see the notes after them.", "values": {"neel_temperature_K": 132, "mean_field_temperature_K": 905, "curie_weiss_temperature_K": 835, "model_keeps_the_order": true, "magnon_bandwidth_meV": 1060, "fastest_magnon_speed_km_per_s": null, "mean_spins_with_what_they_induce_μB": {"Co": 0.88}, "chief_couplings": [{"pair": "Co–Co", "distance_Å": 2.2, "neighbours": 1, "spins": "parallel", "J_meV": 205.5}, {"pair": "Co–Co", "distance_Å": 3.57, "neighbours": 1, "spins": "opposed", "J_meV": 13.6}, {"pair": "Co–Co", "distance_Å": 4.28, "neighbours": 2, "spins": "opposed", "J_meV": -4.7}, {"pair": "Co–Co", "distance_Å": 4.81, "neighbours": 1, "spins": "opposed", "J_meV": -4.1}, {"pair": "Co–Co", "distance_Å": 4.81, "neighbours": 1, "spins": "opposed", "J_meV": -2.6}, {"pair": "Co–Co", "distance_Å": 5.57, "neighbours": 1, "spins": "parallel", "J_meV": 11.4}, {"pair": "Co–Co", "distance_Å": 5.57, "neighbours": 1, "spins": "parallel", "J_meV": 6.7}, {"pair": "Co–Co", "distance_Å": 5.77, "neighbours": 2, "spins": "opposed", "J_meV": -2.9}, {"pair": "Co–Co", "distance_Å": 7.97, "neighbours": 5, "spins": "60% opposed", "J_meV": {"from": -1.3, "to": -0.8}}]}, "structure": {"cell": {"a": 4.276, "b": 5.771, "c": 9.371}, "sites": [["La", "4i", 0, 0, 0.3023], ["Co", "4g", 0, 0.3091, 0], ["In", "2b", 0, 0.5, 0.5]], "relaxed_in": "r²SCAN", "starting_structure": "a guess, made by putting other elements into a known structure and scaling its cell"}, "ground_state": {"method": "r²SCAN", "program": "dft", "energy_above_hull_meV_per_atom": 153, "magnetic_order": "antiferromagnetic", "kind_of_order_is_decided_in_this_method": false}, "notes_on_the_results": {"notes": ["In this calculation it is a metal.", "All of one atom's couplings add up to: Co +235 meV. In such a sum each counts as positive where it favours this order. The model fades them out between 12 and 24 Å, and each sum is of the faded ones, though the chief couplings are given whole. In the model, parallel spins lie 9.0 meV per spin above this order, with the structure held.", "In the model this order is stable against every small turn, so no spiral, canting or other order lies lower.", "Moments this small change their size as they turn, which the model leaves out, so the temperatures may be wrong by a factor of two or more.", "The magnons are from linear spin-wave theory without anisotropy. The long waves' speed in the slowest direction couldn't be settled. The higher magnons would be broadened by the electrons' spin flips. The model holds these small moments at a fixed size, so its magnons may be far off.", "The response is on a k-mesh of 486 points, with a smearing of 0.1 eV.", "A metal's distant couplings converge slowly. In our test on 142 metals of up to 16 atoms, by the force theorem, a k-mesh 1.5 times as fine, with the couplings faded out by 36 Å, changed the mean-field temperature by a median 1%. It changed those stiffnesses and magnon speeds that we would give as values by a median 3%, and one in ten by over 14%, and it reversed the order's stability against small turns in 9 of the metals.", "With all its spins parallel, the crystal lies 0.81 meV per spin above this order in r²SCAN, which is far less than in the model. The long magnons' speed rests on that energy, so the model's, 31 km/s, isn't given as a value.", "The remaining notes are on the crystal's structure and ground state.", "Another structure of this formula, one from Alexandria in space group Cmmm, lies 91 meV per atom below the crystal.", "The magnetic order is undecided, since the lowest states are too close to rank with confidence.", "In its magnetic order, a distortion strains the crystal by up to 1.1% and shifts atoms by up to 0.04 Å, which is averaged out in the structure that is given."]}, "run_times": {"this_property": ["r²SCAN single point (10 atoms, 84 k-points, spin-polarised, light settings): 22 s on 4 vCPUs (Intel Xeon).", "r²SCAN single point with exchange couplings (10 atoms, 486 k-points, spin-polarised): 10 min on 16 vCPUs (Intel Xeon).", "UppASD, classical Heisenberg Monte Carlo temperature scan with the model's ground state and spin waves (4 spins and 1,984 couplings per cell, supercells of some thousands of spins): 6.4 min on 2 vCPUs (AMD EPYC).", "Together these used 2.9 vCPU-hours."]}}